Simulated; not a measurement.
{"formula": "Ta3NbGa2C2", "space_group": "P3m1", "property": "orbital make-up of the electronic states", "method": {"name": "r²SCAN, with Löwdin's projections of the states", "program": "our DFT code", "known_error": "In our tests on 61 crystals, our DFT code and VASP agreed within 0.05 eV on a centre and 1 point on a share nine times in ten, but another choice of orbitals often changes a share by 10 to 60% of itself, and typically moves a centre by 0.1 eV, or by 0.3 for an early metal's d and 0.7 for a metal's p."}, "notes": ["Our DFT code projects the states on free atoms' orbitals, made orthogonal by Löwdin's method, and our own script averages over energy, so counts and shares are approximate.", "A shell's centre is the mean energy of the middle 80% of its filled states, over all its element's atoms, and its marks are the means around their 10% and 90% points. Its count includes its share of the bonds, so a formally empty shell has one too.", "Energies are from the Fermi level, and states are counted down to −17 eV. A shell may have gaps between its marks, so its centre is a mean and needn't be a level. Weight in a distant band can pull a mark far out, and the centre too.", "Densities of states are of both spins, and are converged to about 5%, except beside narrow peaks and in dips. Those at the Fermi level are averaged over about 0.1 eV, so beside a steep edge they take in its tail.", "The rest of the states lies in shells that aren't named, such as most elements' outer s, or in no orbital, as between the atoms. Most metals' empty p shells aren't projected on, so their neighbours' counts and shares take in part of that weight.", "These states are calculated without spin–orbit coupling, which would split Ta 5d."], "values": {"filled_shells": {"Ta 5d": {"electrons_per_atom": 3.9, "centre_eV": -3.68, "lower_mark_eV": null, "upper_mark_eV": -0.8}, "Nb 4d": {"electrons_per_atom": 4.1, "centre_eV": -3.39, "lower_mark_eV": -8.1, "upper_mark_eV": -0.7}, "Ga 4s": {"electrons_per_atom": 1.1, "centre_eV": -6.83, "lower_mark_eV": -9.4, "upper_mark_eV": -3.7}, "Ga 4p": {"electrons_per_atom": 2.2, "centre_eV": -3.42, "lower_mark_eV": -7.9, "upper_mark_eV": -1.5}, "C 2p": {"electrons_per_atom": 3.2, "centre_eV": -5.25, "lower_mark_eV": -7.0, "upper_mark_eV": -3.5}}, "states_at_the_fermi_level_per_eV_per_atom": 0.38, "mean_states_per_eV_per_atom_in_ranges_from_the_fermi_level": {"−1.5 to 0 eV": 0.3, "−0.3 to 0 eV": 0.39, "0 to 0.3 eV": 0.34, "0 to 1.5 eV": 0.48}, "shares_at_the_fermi_level_percent": {"Ta 5d": 62, "Nb 4d": 23, "Ga 4p": 8, "C 2p": 4, "the rest": 3}, "states_at_the_fermi_level_per_eV_per_atom_of_its_element": {"Ta 5d": 0.63, "Nb 4d": 0.71, "Ga 4s": 0.005, "Ga 4p": 0.13, "C 2p": 0.063}}, "structure": {"cell": {"a": 3.114, "c": 13.563}, "sites": [["Ta", "1a", 0, 0, 0], ["Ta", "1a", 0, 0, 0.318], ["Ta", "1b", "1/3", "2/3", 0.499], ["Nb", "1b", "1/3", "2/3", 0.8188], ["Ga", "1a", 0, 0, 0.6588], ["Ga", "1b", "1/3", "2/3", 0.159], ["C", "1c", "2/3", "1/3", 0.4086], ["C", "1c", "2/3", "1/3", 0.9106]], "relaxed_in": "r²SCAN", "starting_structure": "a calculated one from the Open Quantum Materials Database"}, "ground_state": {"method": "r²SCAN", "program": "our DFT code", "energy_above_hull_meV_per_atom": 9, "magnetic_order": "none"}, "notes_on_the_results": {"notes": ["Part of Ta 5d lies far down, among the s bands, which pull its lower mark down to −8.7 eV, so that isn't given as a value.", "Within 1.5 eV of the Fermi level the density of states, per eV and atom and averaged over about 0.1 eV, is highest (0.63) at +1.25 eV. Within 1.5 eV of the Fermi level it is lowest (0.21) at −1.00 eV."]}, "run_times": {"this_property": ["Our DFT code, r²SCAN single point with density of states (8 atoms, 507 k-points, 2,880-point k-mesh for the density of states): 18 s on 16 vCPUs (AMD EPYC)."]}}